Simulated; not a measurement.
{"formula": "La2ZrS5", "space_group": "Pnma", "property": "relaxed structure and ground state", "method": {"name": "r²SCAN+D4", "program": "dft", "in_general": "The crystal is relaxed with density functional theory in a plane-wave PAW code, using r²SCAN+D4, with spin. That is r²SCAN, a meta-GGA functional, with the D4 correction for dispersion forces. DFT starts from a learned potential's guess (PET-MAD or PET-OMat) where that lies near the starting structure, and from the starting structure too where the guess goes far. A few collinear magnetic orders are tried wherever a moment survives, and the relaxation keeps the starting symmetry unless such an order lowers it. All this is at 0 K, for perfectly ordered crystals, without zero-point energy, spin–orbit coupling or a Hubbard U. D4 adds an attraction between pairs of atoms, whose strength goes by their elements, their numbers of neighbours and their estimated charges, and a term for triples. For many elements the pairs' strength can change abruptly with the number of neighbours, which put steps of up to 40 meV per atom in the energies of their measured crystals as we scaled the cells. Such steps turned up with Be, Na, Mg, K, Ca, Cr, Mn, Fe, Co, Ni, Rb, Sr, Tc, Ru, Pd, In, Sn, Cs, Ba, Eu, Re, Os, Tl and Pb, though seldom with some of them. Smaller ones, of up to about 7 meV per atom, also turned up with some of the other elements, most often Mo and W."}, "structure": {"cell": {"a": 11.534, "b": 8.216, "c": 7.413}, "sites": [["La", "8d", 0.1719, 0.0016, 0.0554], ["Zr", "4c", 0.0096, 0.25, 0.5729], ["S", "4c", 0.0044, 0.25, 0.9419], ["S", "4c", 0.191, 0.25, 0.3588], ["S", "4c", 0.2925, 0.25, 0.8383], ["S", "8d", 0.0751, 0.5344, 0.6755]], "relaxed_in": "r²SCAN+D4", "starting_structure": "a measured one from the Crystallography Open Database", "before_relaxation": {"space_group": "Pnma", "cell": {"a": 11.478, "b": 8.201, "c": 7.38}, "sites": [["La", "8d", 0.1712, 0.0018, 0.0584], ["Zr", "4c", 0.01, 0.25, 0.5709], ["S", "4c", 0.0044, 0.25, 0.9423], ["S", "4c", 0.1931, 0.25, 0.3594], ["S", "4c", 0.2915, 0.25, 0.84], ["S", "8d", 0.0736, 0.5347, 0.6777]]}}, "values": {"volume_Å3_per_atom": 21.95, "density_g_per_cm3": 5.01, "formation_energy_eV_per_atom": -2.332, "band_gap_eV": 1.42, "least_direct_gap_eV": 1.42, "magnetic_order": "none"}, "measured": ["Measured at 100 K: a = 11.478 Å, b = 8.201 Å and c = 7.380 Å (Raw and Ibers, Acta Crystallographica E, 2011; COD 2232987). The relaxed volume is 1.1% larger. In the measured cell, the relaxed fractional coordinates put every atom within 0.03 Å of its measured place."], "notes_on_the_results": {"notes": ["Relaxed La₂ZrS₅: space group Pnma, 32 atoms in the primitive cell, 21.95 Å³ per atom, 5.01 g/cm³", "Neighbours: La has 9 S (8 at 2.90 to 3.06 and 1 at 3.49 Å). Zr has 7 S at 2.57 to 2.74 Å. S1 has 1 Zr at 2.74 Å and 4 La (2 at 2.90 and 2 at 2.93 Å). S2 has 1 Zr at 2.63 Å and 4 La (2 at 2.98 and 2 at 3.05 Å). S3 has 1 Zr at 2.59 Å and 4 La (2 at 2.95 and 2 at 2.97 Å). S4 has 2 Zr at 2.57 and 2.74 Å (107° apart) and 3 La (1 at 3.04, 1 at 3.06 and 1 at 3.49 Å).", "Formation energy: −2.332 eV per atom, from double hcp La (space group P6_3/mmc), ω-Zr (space group P6/mmm; r²SCAN+D4 puts this form 13 meV per atom lower than hcp Zr) and orthorhombic S₈ (space group Fddd).", "Magnetism: no moments survive from a start with parallel spins.", "Band gap (r²SCAN+D4): 1.42 eV, direct, at Γ."]}, "run_times": {"this_calculation": ["The learned potential PET-MAD, first guess at the structure, which DFT may not use (32 atoms): 15 s on 4 vCPUs (AMD EPYC).", "r²SCAN+D4 single point, 2 runs (32 atoms): 40 s (72 k-points) and 48 s (18 k-points, spin-polarised) on 16 vCPUs (Intel Xeon).", "r²SCAN+D4 relaxation (32 atoms, 18 k-points, 6 steps): 23 s on 16 vCPUs (AMD EPYC).", "r²SCAN+D4 single point with band energies (32 atoms, 18 k-points, bands at 60 k-points): 32 s on 16 vCPUs (AMD EPYC).", "r²SCAN+D4 single point with band energies (32 atoms, 18 k-points, bands at 5 k-points): 25 s on 4 vCPUs (AMD EPYC).", "Together these used 41 vCPU-minutes."]}}